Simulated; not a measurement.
{"formula": "Ga2SiSe", "space_group": "I-42d", "property": "point defect", "of": {"defect": "Se on Ga's site"}, "method": {"name": "HSE06 supercell at one k-point, with the atoms held where r²SCAN left them after a search in PBEsol, and corrected for its size", "program": "VASP 6.6.1, with our DFT code for the band gap and the permittivities, and pydefect 0.10.1 for the correction", "known_error": "This sort of defect wasn't checked systematically, but donors' levels deeper than 0.1 eV were 0.3 eV from measured ones on average, and anion vacancies' 0.5 eV; it binds localised holes less deeply than our study in r²SCAN, by up to 2 eV in the widest gaps."}, "notes": ["Charges from +3 to −1 were calculated, in a supercell of 48 atoms whose images lie 10.7 Å apart. There, at one mean-value k-point, away from Γ, VASP relaxed 20 defect structures with PBEsol, and then, with r²SCAN, the best at each charge that the defect held. A relaxation stops, often at its first step in the second functional, once it is predicted to gain under 4 meV more in the first or 8 meV in the second, and that gain is counted. One that runs out of steps may have up to 50 meV left. The size correction (after Kumagai and Oba) uses a static permittivity of 14.1 to 14.6 by axis.", "Only the nearest neighbours are listed, so longer bonds may be left out.", "The remaining notes are on the crystal's structure and ground state.", "The gap in r²SCAN is typically 20 to 30% too narrow, by our tests."], "caution": "Some of these results are doubtful; see the notes after them.", "values": {"host_band_gap_eV": 1.75, "stable_charges": [1, 0, -1], "transition_levels": [{"charges": "+1/0", "above_valence_band_eV": 0.18, "below_conduction_band_eV": 1.57}, {"charges": "0/-1", "above_valence_band_eV": 0.51, "below_conduction_band_eV": 1.25}]}, "structure": {"cell": {"a": 5.679, "c": 11.481}, "sites": [["Ga", "8d", 0.2233, 0.25, 0.125], ["Si", "4a", 0, 0, 0], ["Se", "4b", 0, 0, 0.5]], "relaxed_in": "r²SCAN", "starting_structure": "a calculated one from the Alexandria database"}, "ground_state": {"method": "r²SCAN", "program": "our DFT code", "energy_above_hull_meV_per_atom": 37, "magnetic_order": "none"}, "notes_on_the_results": {"notes": ["VASP then ran HSE06 on five of the defect's structures and on the perfect cell, with the atoms held. Those are the states that were stable in r²SCAN or might become so, and the hybrid hasn't tested any other charge. The valence-band top is the perfect cell's highest level, moved by r²SCAN's step from its k-point to the true top, and the gap of 1.8 eV is HSE06's by our DFT code.", "As the Fermi level rises through the gap, the defect's charge goes from +1 to 0, then −1. (+1/0) lies 0.18 eV above the valence-band top and 1.57 eV below the conduction-band bottom. (0/−1) lies 0.51 eV above the valence-band top and 1.25 eV below the conduction-band bottom.", "Counting from the valence-band top, the study from r²SCAN's energies, in the same gap, has (+1/0) unsettled at 0.15 eV; (0/−1) at 0.52 eV. That study's energy at a charge of 0 isn't plain r²SCAN's, whose self-interaction tends to spread a carrier. The trapped hole's energy is taken from its orbital, as calculated in the same structure without that carrier.", "At a charge of +1, it has 2 Si at 2.40 Å and 2 Se at 2.85 to 2.88 Å, where Ga had 2 Si at 2.38 Å and 2 Se at 2.56 Å. At a charge of 0, with one unpaired electron and 55% of the atoms' spin on two Se, it has 2 Si at 2.32 Å, where Ga had 2 Si at 2.38 Å and 2 Se at 2.56 Å (of which 2 Se are now 2.96 to 3.46 Å away), and lies 0.9 Å off the site. At a charge of −1, it has 2 Si at 2.29 to 2.31 Å, where Ga had 2 Si at 2.38 Å and 2 Se at 2.56 Å (of which 2 Se are now 3.09 to 3.35 Å away), and lies 0.7 Å off the site.", "With self-interaction taken out, the study in r²SCAN traps a hole 0.52 eV from the valence-band top, at a charge of 0. Methods can differ by half an eV or more on such a carrier, even on one structure."]}, "run_times": {"this_property": ["Our DFT code, r²SCAN single point (8 atoms, 75 k-points): 6 s on 4 vCPUs (AMD EPYC).", "Our DFT code, HSE06 single point with band energies (8 atoms, 75 k-points, bands at 2 k-points): 37 s on 16 vCPUs (AMD EPYC).", "Our DFT code, r²SCAN single point with band energies (8 atoms, 5×5×5 k-mesh, bands at 4 k-points): 9 s on 4 vCPUs (AMD EPYC).", "Our DFT code, r²SCAN DFPT Γ-point phonons, permittivity and Born charges with their ground state (8 atoms, 147 k-points, further k-points of its own for the field's response): 42 s on 16 vCPUs (AMD EPYC).", "pydefect, finite-size charge corrections, 30 runs: 2 to 3 s each on 4 vCPUs, summing to 67 s.", "Its runs, timed or not, include those on the perfect crystal, and the semilocal search for the defect's structures."]}}